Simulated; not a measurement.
{"formula": "V2OF7", "space_group": "Cm", "property": "Bader charges", "method": {"name": "r²SCAN+U+rVV10 (U = 1 eV on V), with Bader's analysis of the density", "program": "our DFT code", "known_error": "In our tests on over 100 crystals, our DFT code's and VASP's mean charges of an element differed by 0.01 e in the median, and by about 0.3 e at most, in perchlorates, where our DFT code's match a calculation with all the electrons."}, "notes": ["Sites are numbered by element in the order of the structure's list, and are given only where an element's atoms differ by 0.05 e or more.", "A Bader charge is not an oxidation state: in a salt it's usually smaller, and in an alloy it also counts how the atoms share the space.", "Our own script averages the atoms' charges, and gives any maximum of the density on a bond between two like atoms of a non-metal or metalloid to those atoms.", "The remaining notes are on the crystal's structure and ground state.", "In our tests on five chlorides and bromides, the gap in r²SCAN with a U was up to 1.5 eV too narrow. We have tested no fluoride, whose gap may be several eV too narrow.", "r²SCAN+U+rVV10 can choose the wrong magnetic order, or give one to a crystal that really has none.", "A U can give moments to a compound with one d electron that really has none, as it does the metal SrVO₃, and VO₂, whose ions really pair."], "caution": "The crystal's structure or ground state is in some doubt; see the notes after the results.", "values": {"mean_charges_e": {"V": 2.41, "O": -0.66, "F": -0.59}, "charges_of_unlike_sites_e": {"V1": 2.38, "V2": 2.43, "F1": -0.67, "F2": -0.59, "F3": -0.67, "F4": -0.55, "F5": -0.56}, "mean_basin_volumes_Å3": {"V": 7.2, "O": 16.6, "F": 15.4}}, "structure": {"cell": {"a": 9.655, "b": 5.97, "c": 6.713, "beta": 133.16}, "sites": [["V", "2a", 0, 0, 0], ["V", "2a", 0.0295, 0, 0.5396], ["O", "2a", 0.2203, 0, 0.8459], ["F", "2a", 0.1388, 0, 0.3848], ["F", "2a", 0.7896, 0, 0.9306], ["F", "2a", 0.8692, 0, 0.6156], ["F", "4b", 0.0725, 0.269, 0.0251], ["F", "4b", 0.4554, 0.2282, 0.4212]], "relaxed_in": "r²SCAN+U+rVV10 (U = 1 eV on V)", "starting_structure": "a calculated one from the Alexandria database"}, "ground_state": {"method": "r²SCAN+U+rVV10", "program": "our DFT code", "energy_above_hull_meV_per_atom": 74, "magnetic_order": "ferromagnetic", "kind_of_order_is_decided_in_this_method": false}, "notes_on_the_results": {"notes": ["The remaining notes are on the crystal's structure and ground state.", "Another structure of this formula, one from the Materials Project in space group Pc, lies 47 meV per atom below the crystal.", "The magnetic order is undecided, since the lowest states are too close to rank with confidence.", "The gap depends on the order: in r²SCAN+U+rVV10 and on the same k-points, another state, with opposed spins and no net moment, has a gap that is 0.11 eV wider."]}, "run_times": {"this_property": ["Our DFT code, r²SCAN+U+rVV10 single point with Bader charges (10 atoms, 360 k-points, spin-polarised): 35 s on 16 vCPUs (AMD EPYC)."]}}